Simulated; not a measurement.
{"formula": "CaVF5", "space_group": "C2/c", "property": "band gap", "method": {"name": "HSE06, without phonons or spin–orbit coupling", "program": "dft", "known_error": "In our tests on 44 magnetic insulators of 3d metals, HSE06 missed the measured gap, mostly an edge of absorption, by 0.7 eV on average, and was usually too wide."}, "notes": ["Excitations within a partly filled d shell can absorb light far below this gap.", "Coordinates of k are in the reciprocal axes of the conventional cell.", "The remaining notes are on the crystal's structure and ground state.", "r²SCAN+U can choose the wrong magnetic order, or give one to a crystal that really has none."], "structure": {"cell": {"a": 9.045, "b": 6.463, "c": 7.686, "beta": 115.29}, "sites": [["Ca", "4e", 0, 0.4536, 0.25], ["V", "4a", 0, 0, 0], ["F", "4e", 0, 0.0875, 0.25], ["F", "8f", 0.0119, 0.2956, 0.9686], ["F", "8f", 0.2304, 0.02, 0.6193]], "relaxed_in": "r²SCAN+U (U = 1 eV on V)", "starting_structure": "a calculated one from the Materials Project"}, "values": {"band_gap_eV": 3.66, "gap_type": "direct", "valence_top_at": "zone-boundary point k = (0.5, 0.5, 0)", "conduction_bottom_at": "zone-boundary point k = (0.5, 0.5, 0)", "least_direct_gap_eV": 3.66, "sizes_of_the_largest_moments_within_atomic_spheres_μB": {"V": 1.51}}, "ground_state": {"method": "r²SCAN+U", "program": "dft", "energy_above_hull_meV_per_atom": 0, "band_gap_eV": 1.88, "magnetic_order": "antiferromagnetic"}, "run_times": {"this_property": ["HSE06 single point with band energies (14 atoms, 45 k-points, bands at 6 k-points, spin-polarised): 64 s on 16 vCPUs (AMD EPYC)."]}}